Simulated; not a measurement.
{"formula": "LaInGe", "space_group": "Cmcm", "property": "plasma frequency and Fermi velocity", "method": {"name": "r²SCAN", "program": "The DFT code and BoltzTraP2 26.3.1", "known_error": "In our tests on 28 metals, its plasma frequencies missed the measured ones by 13% in the median and were mostly too high, most of all in the magnets Fe and FeSn, at 1.7 and 2.6 times the measured."}, "notes": ["BoltzTraP2 interpolated the bands from 516 irreducible k-points. The sums over the Fermi surface are at 300 K, without spin–orbit coupling. The plasma frequency is Drude's, unscreened. All electrons are taken to have one mean free path λ, which isn't calculated. Correlations that make electrons heavier are left out."], "structure": {"cell": {"a": 4.433, "b": 12.359, "c": 6.095}, "sites": [["La", "4c", 0, 0.1514, 0.25], ["In", "4c", 0, 0.4465, 0.25], ["Ge", "4c", 0, 0.8209, 0.25]], "relaxed_in": "r²SCAN", "starting_structure": "a calculated one from the Alexandria database"}, "values": {"plasma_frequency_eV": 2.74, "rms_fermi_velocity_1e5_m_per_s": 5.04, "resistivity_times_mean_free_path_1e-16_ohm_m2": 37.2, "lowest_plasma_frequency_eV": 2.48, "highest_plasma_frequency_eV": 2.96, "resistivity_times_mean_free_path_along_best_axis_1e-16_ohm_m2": 31.1, "resistivity_times_mean_free_path_along_worst_axis_1e-16_ohm_m2": 50.5}, "ground_state": {"method": "r²SCAN", "program": "dft", "energy_above_hull_meV_per_atom": 20, "magnetic_order": "none"}, "notes_on_the_results": {"notes": ["The plasma frequency is 2.96 eV along c, 2.76 along a and 2.48 along b, with a root mean square of 2.74. On their own k-mesh, these sums have 0.31 states per eV and atom at the Fermi level.", "The resistivity times λ is 31.1 × 10⁻¹⁶ Ω m² along a, 34.8 along c and 50.5 along b, with a harmonic mean of 37.2."]}, "run_times": {"this_property": ["r²SCAN single point with band energies (6 atoms, 320 k-points, bands at 99 k-points): 20 s on 4 vCPUs (Intel Xeon).", "r²SCAN single point with band energies, 4 runs (6 atoms, 320 k-points): from 10 s (bands at 220 k-points) to 21 s (bands at 516 k-points) on 16 vCPUs (Intel Xeon), summing to 58 s.", "BoltzTraP2, band interpolation and Boltzmann transport, 3 runs (6 atoms, 3 bands): from 3 s (220 irreducible k-points) to 4 s (516 irreducible k-points) on 4 vCPUs (AMD EPYC), summing to 11 s.", "Together these used 18 vCPU-minutes."]}}